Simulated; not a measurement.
{"formula": "FrK2Sb", "space_group": "Fm-3m", "property": "refractive index and optical absorption", "method": {"name": "r²SCAN+rVV10 by independent particles, moved to HSE06's gap, without excitons, local fields, phonons or spin–orbit coupling", "program": "dft", "known_error": "In our tests on 54 crystals with direct gaps over 1.2 eV, it missed the refractive index measured below the gap by 3% on average, while Abbe numbers were about a quarter too high, and absorption near the edge was often only half the measured."}, "notes": ["The onsets share the error of HSE06's gap. In our tests on 150 semiconductors to which it gave 1 to 4 eV, HSE06 missed the measured gap by 0.3 eV on average, and was up to about 1 eV too narrow in ionic ones.", "The remaining notes are on the crystal's structure and ground state.", "Nearly all the compounds of Fr from which the hull is built are copies of like elements' compounds, so a missing competing phase is likelier than usual.", "The gap in r²SCAN+rVV10 is typically 20 to 30% too narrow, by our tests.", "With spin–orbit coupling a gap in r²SCAN+rVV10 is usually too narrow, so it needn't be nearer the real one than the gap without."], "caution": "Some of these results are doubtful; see the notes after them.", "structure": {"cell": {"a": 8.627}, "sites": [["Fr", "4a", 0, 0, 0], ["K", "8c", 0.25, 0.25, 0.25], ["Sb", "4b", 0.5, 0.5, 0.5]], "relaxed_in": "r²SCAN+rVV10", "starting_structure": "a guess, made by putting other elements into another crystal's structure, with its cell estimated from like compounds, by learned potentials and a fit to DFT's volumes"}, "values": {"refractive_index_at_long_wavelengths": 2.65, "electronic_permittivity": 7.02, "refractive_index_at_589_nm": 3.36, "abbe_number": null, "onset_of_direct_absorption_at_1_per_μm_eV": 1.45, "onset_above_band_gap_eV": 0.04, "onset_of_direct_absorption_at_10_per_μm_eV": 1.94, "direct_absorption_at_589_nm_per_μm": 14, "efficiency_of_an_ideal_solar_cell_0.5_μm_thick_by_direct_absorption_percent": 31.1}, "ground_state": {"method": "r²SCAN+rVV10", "program": "dft", "energy_above_hull_meV_per_atom": 0, "magnetic_order": "none"}, "notes_on_the_results": {"notes": ["Every transition is moved up by 0.05 eV, which makes the least direct gap 1.41 eV, as in HSE06. That is also its band gap.", "The transition across r²SCAN+rVV10's least direct gap, at Γ, is allowed: its Kane energy 2|p|²/m is 7.78 eV, as a mean over polarisations. That is summed over the 3 transitions within about 0.03 eV of the lowest.", "Up to 8 eV, the mean ε₂, smoothed by 0.1 eV, has peaks of 12 at 3.2 eV, 6.1 at 4.6 eV and 3.0 at 6.1 eV.", "Light of 589 nm lies above the direct gap, so the index there is the real part of a complex one, which we haven't tested and which can change fast with the wavelength. The index rises by 0.1236 from 656 to 486 nm, for an Abbe number of 19.1, which doesn't count, since the crystal absorbs at or near those wavelengths.", "Sunlight (AM1.5G) offers 32.4 mA/cm² above the band gap of 1.41 eV, of which a film 500 nm thick on a mirror, with no reflection at its front, absorbs 30.3. With only the radiative loss of a perfect absorber with that gap, a film's efficiency would be 31.1%.", "Spin–orbit coupling, which is left out, narrows the least direct gap by 0.21 eV, and may move the onsets by as much."]}, "run_times": {"this_property": ["HSE06 single point with band energies (4 atoms, 5×5×5 k-mesh, bands at 4 k-points): 17 s on 16 vCPUs (Intel Xeon).", "r²SCAN+rVV10 single point with independent-particle optics, 2 runs (4 atoms, 5×5×5 k-mesh): 13 s (1 k-point for the optics, 8 empty bands) and 32 s (28 empty bands, k·p interpolation between the k-points) on 4 vCPUs (Intel Xeon).", "Together these used 7.5 vCPU-minutes."]}}